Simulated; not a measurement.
{"formula": "Ca2Mg5Zn5", "space_group": "Pmmm", "property": "relaxed structure and formation energy", "method": {"name": "r²SCAN", "program": "dft", "known_error": "On alloys and other crystals with few anions or none in our tests, it missed measured formation enthalpies by 0.05 eV per atom and volumes by 1.5% on average. Its competing phases and elements may have used any of our builds. Put on one zero, their energies agreed within 0.13 meV per atom in nine of ten, but about one magnetic run in fifty ended in another state."}, "notes": ["A learned potential took the relaxation's first steps, and DFT finished it. No distortion of lower symmetry was looked for, except any that an order of spins or orbitals brings, so the crystal may be unstable against one.", "The hull is built from a list of measured and predicted phases of these elements, in the same method. Most of those were relaxed by a learned potential and then loosely by DFT, which in a few left the potential's cell as it was.", "The states at the Fermi level are averaged over about 0.1 eV.", "A label such as Ca1 counts that element's sites, in the structure's order.", "The formation energy is relative to fcc Ca, hcp Mg and hcp Zn.", "Our list of phases has no other structure of this formula, so none was compared."], "structure": {"cell": {"a": 4.535, "b": 5.591, "c": 9.928}, "sites": [["Ca", "1a", 0, 0, 0], ["Ca", "1g", 0, 0.5, 0.5], ["Mg", "1d", 0.5, 0, 0.5], ["Mg", "2q", 0, 0, 0.3189], ["Mg", "2r", 0, 0.5, 0.1658], ["Zn", "1f", 0.5, 0.5, 0], ["Zn", "4v", 0.5, 0.2483, 0.237]], "relaxed_in": "r²SCAN", "before_relaxation": {"source": "a calculated one from the Alexandria database", "space_group": "Pmmm", "cell": {"a": 4.616, "b": 5.564, "c": 10.061}, "sites": [["Ca", "1a", 0, 0, 0], ["Ca", "1g", 0, 0.5, 0.5], ["Mg", "1d", 0.5, 0, 0.5], ["Mg", "2q", 0, 0, 0.321], ["Mg", "2r", 0, 0.5, 0.165], ["Zn", "1f", 0.5, 0.5, 0], ["Zn", "4v", 0.5, 0.2496, 0.2398]]}}, "values": {"formation_energy_eV_per_atom": -0.133, "energy_above_hull_meV_per_atom": 55, "cohesive_energy_eV_per_atom": 1.81, "band_gap_eV": 0.0, "states_at_fermi_level_per_eV_per_atom": 0.39, "unenhanced_sommerfeld_coefficient_mJ_per_K2_per_mol_of_atoms": 0.92, "density_g_per_cm3": 3.49, "volume_Å3_per_atom": 20.98, "magnetic_order": "none", "dimensions_of_bonding": 3, "is_polar": false, "nearest_neighbours_Å": {"Zn–Zn": 2.74, "Mg–Zn": 2.76, "Mg–Mg": 2.89, "Ca–Mg": 3.17}, "neighbours": {"Ca1": "6 Mg (2 at 3.17 and 4 at 3.24 Å) and 12 Zn (8 at 3.55 and 4 at 3.60 Å)", "Ca2": "10 Mg (6 at 3.32 and 4 at 3.60 Å) and 8 Zn at 3.73 Å", "Mg1": "4 Mg at 2.89 Å, 4 Zn at 2.96 Å and 4 Ca at 3.60 Å [distorted icosahedron]", "Mg2": "4 Zn at 2.78 Å, 4 Mg (2 at 2.89 and 2 at 3.18 Å) and 3 Ca (1 at 3.17 and 2 at 3.32 Å)", "Mg3": "6 Zn (4 at 2.76 and 2 at 2.80 Å), 3 Mg (2 at 3.18 and 1 at 3.29 Å) and 3 Ca (2 at 3.24 and 1 at 3.32 Å)", "Zn1": "4 Zn at 2.74 Å, 4 Mg at 2.80 Å and 4 Ca at 3.60 Å [distorted icosahedron]", "Zn2": "3 Zn (1 at 2.74, 1 at 2.78 and 1 at 2.81 Å), 5 Mg (2 at 2.76, 2 at 2.78 and 1 at 2.96 Å) and 4 Ca (2 at 3.55 and 2 at 3.73 Å) [distorted icosahedron]"}, "lowest_mixture_of_other_formulas": [{"formula": "CaMgZn5", "space_group": "Pnma", "share_of_atoms": 0.438, "formation_energy_eV_per_atom": -0.263, "structure_is_from": "Alexandria"}, {"formula": "CaMg2Zn", "space_group": "Cmcm", "share_of_atoms": 0.417, "formation_energy_eV_per_atom": -0.175, "structure_is_from": "OQMD"}, {"formula": "Mg", "share_of_atoms": 0.146}], "energy_above_that_mixture_meV_per_atom": 55}, "notes_on_the_results": {"notes": ["No lower state came from starting with parallel spins."]}, "run_times": {"relaxation_and_ground_state": ["The learned potential PET-MAD, first guess at the structure, which DFT may not use (12 atoms): 6 s on 4 vCPUs (AMD EPYC).", "r²SCAN single point, 4 runs (12 atoms): from 17 s (40 k-points, spin-polarised) to 48 s (140 k-points, spin-polarised, light settings) on 4 vCPUs (Intel Xeon), summing to 1.9 min.", "r²SCAN single point (12 atoms, 360 k-points): 5 s on 16 vCPUs (AMD EPYC).", "r²SCAN relaxation, 2 runs (12 atoms): 8 s (360 k-points, 5 steps) and 10 s (168 k-points, 4 steps) on 16 vCPUs.", "r²SCAN single point with band energies (12 atoms, 180 k-points, bands at 180 k-points): 6 s on 16 vCPUs (AMD EPYC).", "Together these used 16 vCPU-minutes."]}}